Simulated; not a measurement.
{"film": "amorphous As₂Se₃", "guest": "Pt", "charge": "0", "method": "Plane-wave PAW DFT in our DFT code, at Γ, in fixed periodic cells with one added atom of the guest. Many starts were proposed by a learned potential, and r²SCAN found every structure here, with a cutoff of 330 eV, coarse grids and a held total spin. Energies are single points at those structures, with a free spin and the program's search for lower electronic states, in r²SCAN, r²SCAN+rVV10 and PBEsol at 570 eV, and in HSE06 and DD-PBE0 at 510 eV. (The cutoffs are smooth, and the program's warnings quote their upper ends, 10% higher.) Another method may prefer another site, spin or path than r²SCAN's. DD-PBE0 is PBE0 with 1/ε∞ of exact exchange, here 0.13. A full shell with a wide gap was tested for a magnetic state only in r²SCAN. There is no spin–orbit coupling, and no thermal or zero-point term. A cell's highest filled and lowest empty Kohn–Sham levels are given where they lie at the guest, shifted for its images, which can put them outside the gap.", "cells": "The film is modelled by 6 periodic cells, with no surface, which were chosen from 10 for a low energy and a wide gap. First a learned NEP potential quenched them from the melt at a median rate of about 0.5 K/ps under 0.3 GPa, and the learned PET-MAD-S 1.6 annealed those. r²SCAN, in an earlier build of our DFT code, then aged each by keeping whichever of over 100 local disturbances lowered it, and r²SCAN+rVV10 relaxed it to zero stress. This record uses 2 of them.", "check_against_measurements": "This film and charge haven't been checked. In the method's main check, which it missed, singly charged ions' barriers in SiO₂ and As₂Se₃ were about a quarter too low. Six looser comparisons were from 56% too low to 31% too high, and four disputed or doubtful measurements were missed by factors of 2 to 9.", "known_errors": "Cells' barriers scatter by a median 21% of their mean. A missed chain leaves a barrier too high, and a missed site too low. Searched twice as hard from another seed, 11 barriers under 2.8 eV moved by a mean of 7% (37% at worst). Higher ones are usually too high: 11 moved by a mean of 12% (39% at worst), mostly downwards. The RPA, at r²SCAN's structures, differed from 113 full shells' barriers by a mean of 4%, and VASP's r²SCAN from 14 barriers by 1%. In cells four times as large, 9 barriers at charge +1 moved by a mean of 1.4%, and 3 other saddles weren't found again. Real films have rarer and deeper traps, and other defects, than a few small cells do.", "film_alone": {"atoms_in_a_cell": {"As": 42, "Se": 63}, "density_g_per_cm3": 4.47, "r²SCAN_permittivity_at_Γ_as_a_median_of_three_cells": {"static": 10.57, "optical": 7.47}, "gap_at_Γ_eV": {"r²SCAN": 1.52, "r²SCAN+rVV10": 1.5, "PBEsol": 1.23, "HSE06": 2.0, "DD-PBE0": 2.0}, "flaws_summed_over_these_cells": {"As with 4 bonds": 1, "Se with 3 bonds": 2, "Se with 1 bonds": 1}}, "definitions": "A cell's barrier is the highest top on the lowest chain of hops found that takes the guest from its lowest site to a site at least 10 Å away, and counts from the lowest site. The search, in r²SCAN, pulled the guest from the low sites in many directions, ran elastic bands between some of them, converged the saddles that mattered, and relaxed to both sides of each. The other methods were run only at the first site and r²SCAN's one or two highest tops, so they can miss their own highest. It's that atom's own barrier, with no field and no other defect. The charge is the whole cell's, and the barrier has no correction for its images. The film's strain energy is that of its atoms as they stand, with the guest taken away, over the untouched film. Its lasting change compares the last site with the first, each emptied and relaxed. Two of the film's atoms count as bonded up to 0.33 Å over their covalent radii's sum, unless both are Si, Ge, B or P and they share two or more N, O or C neighbours. A bond is listed as broken or made only if their distance also changes by over 0.5 Å, and a metal's contacts with metals, Si or Ge aren't listed.", "this_charge's_mean_energy_over_the_stablest_at_mid-gap_eV": {"r²SCAN": 0.0, "HSE06": 0.0}, "mean_barrier_eV": {"r²SCAN": 1.6, "r²SCAN+rVV10": 1.59, "PBEsol": 1.38, "HSE06": 1.65, "DD-PBE0": 1.54}, "methods_spread_percent_of_r²SCAN's": 17, "methods_agree_on_the_cells'_order": true, "rates": {"about": "log₁₀ of the rate a second of such a move, from each method's mean barrier, with an assumed prefactor of 10¹³ a second, no field, and the film and the charge unchanged. An error of 0.2 eV is 1.5 powers of ten at 400 °C.", "100 °C": {"r²SCAN": -8.6, "r²SCAN+rVV10": -8.5, "PBEsol": -5.6, "HSE06": -9.3, "DD-PBE0": -7.8, "r²SCAN's_slowest_and_fastest_cells": [-11.0, -6.1]}, "400 °C": {"r²SCAN": 1.0, "r²SCAN+rVV10": 1.1, "PBEsol": 2.7, "HSE06": 0.6, "DD-PBE0": 1.5, "r²SCAN's_slowest_and_fastest_cells": [-0.3, 2.4]}}, "by_cell": {"cell 1": {"search": "221 pulls and 10 bands met 184 sites and 30 converged saddles, in 12,710 force calls, of which the last 3,889 gained little or nothing.", "barrier_eV": {"r²SCAN": 1.42, "r²SCAN+rVV10": 1.4, "PBEsol": 1.14, "HSE06": 1.46, "DD-PBE0": 1.36}, "r²SCAN": {"lowest_site": {"film's_bonds_changed": {"broken": {"As–Se": 1, "Se–Se": 1}, "made": {"As–Se": 1}}, "neighbours_Å": "As 2.40, As 2.41, Se 2.44, Se 2.44", "guest's_Bader_charge_e": -0.13, "cell's_moment_μB": 0, "film's_strain_energy_eV": 1.7, "atoms_within_3.6_Å_of_the_guest_xyz": "As 1.68 -1.38 -1.02; As -0.97 -1.75 1.34; Se -1.18 1.52 1.49; Se 0.73 2.08 -1.05"}, "highest_top": {"distance_from_the_lowest_site_Å": 5.7, "film's_bonds_changed_since_then": {"broken": {"As–Se": 2}, "made": {"As–Se": 1, "Se–Se": 1}}, "neighbours_Å": "As 2.35, Se 2.40, Se 2.44, Se 2.74", "guest's_Bader_charge_e": -0.24, "cell's_moment_μB": 0, "film's_strain_energy_eV": 0.62, "atoms_within_3.6_Å_of_the_guest_xyz": "As 2.10 0.81 -0.67; Se -1.55 0.78 1.66; Se -1.29 -0.82 -1.90; Se 1.63 -1.72 1.38; As -0.55 -3.05 -1.21"}, "hops": [{"top_eV": 1.19, "neighbours_at_the_top_Å": "As 2.36, As 2.46, Se 2.48, Se 2.60", "next_site_eV": 0.61, "neighbours_there_Å": "As 2.41, Se 2.41, Se 2.44, Se 2.51, As 3.07", "guest_moves_Å": 4.5, "film's_largest_move_Å": 1.2, "lesser_sites_passed": 2}, {"top_eV": 1.39, "neighbours_at_the_top_Å": "As 2.33, Se 2.47, Se 2.49, Se 2.64, Se 3.09", "next_site_eV": 0.78, "neighbours_there_Å": "As 2.36, As 2.43, Se 2.43, Se 2.44", "guest_moves_Å": 2.5, "film's_largest_move_Å": 1.2}, {"top_eV": 1.42, "neighbours_at_the_top_Å": "As 2.35, Se 2.40, Se 2.44, Se 2.74", "next_site_eV": 0.52, "neighbours_there_Å": "Se 2.39, As 2.42, Se 2.46, Se 2.54", "guest_moves_Å": 2.5, "film's_largest_move_Å": 1.0, "lesser_sites_passed": 2}, {"top_eV": 0.99, "neighbours_at_the_top_Å": "As 2.34, Se 2.36, Se 2.50", "next_site_eV": 0.34, "neighbours_there_Å": "Se 2.37, As 2.44, Se 2.44, As 2.47, As 3.00", "guest_moves_Å": 1.5, "film's_largest_move_Å": 1.6}, {"top_eV": 1.12, "neighbours_at_the_top_Å": "As 2.39, As 2.46, Se 2.51, As 2.70, Se 2.95, As 3.08", "next_site_eV": 0.75, "neighbours_there_Å": "As 2.39, As 2.40, Se 2.60, As 2.65, Se 2.73", "guest_moves_Å": 4.1, "film's_largest_move_Å": 1.5, "lesser_sites_passed": 3}, {"top_eV": 1.36, "neighbours_at_the_top_Å": "As 2.36, As 2.51, Se 2.52, As 2.60, As 2.68", "next_site_eV": 0.87, "neighbours_there_Å": "Se 2.40, As 2.40, As 2.44, As 2.73, As 3.08", "guest_moves_Å": 2.0, "film's_largest_move_Å": 1.4}], "film's_bonds_changed_at_the_end": {"broken": {"As–Se": 3}, "made": {"As–Se": 2, "Se–Se": 1}}, "lasting_change_in_the_film_eV": -0.33}}, "cell 2": {"search": "7 paths that a learned potential proposed, 184 pulls (64 of them drawing together atoms of the film that had lost a bond) and 14 bands met 195 sites and 32 converged saddles, in 11,634 force calls, of which the last 4,113 gained little or nothing.", "barrier_eV": {"r²SCAN": 1.78, "r²SCAN+rVV10": 1.78, "PBEsol": 1.62, "HSE06": 1.83, "DD-PBE0": 1.72}, "r²SCAN": {"lowest_site": {"film's_bonds_changed": {"broken": {"As–Se": 3}, "made": {"As–Se": 1}}, "neighbours_Å": "As 2.46, As 2.48, Se 2.49, Se 2.50, Se 2.60, Se 2.68", "guest's_Bader_charge_e": -0.1, "cell's_moment_μB": 0, "film's_strain_energy_eV": 2.36, "atoms_within_3.6_Å_of_the_guest_xyz": "As 2.45 -0.23 -0.01; As -0.76 1.45 1.87; Se 0.21 -2.13 1.27; Se 0.12 1.74 -1.79; Se -0.31 -1.71 -1.94; Se -2.43 1.12 0.15; As -3.20 -0.86 1.37"}, "highest_top": {"distance_from_the_lowest_site_Å": 4.8, "film's_bonds_changed_since_then": {"broken": {"As–Se": 1}, "made": {"As–Se": 3}}, "neighbours_Å": "Se 2.38, As 2.47, Se 2.48, Se 2.81, Se 2.93", "guest's_Bader_charge_e": -0.16, "cell's_moment_μB": 0, "highest_filled_level": {"over_the_film's_valence_edge_eV": 0.42, "share_on_the_guest": 0.21}, "film's_strain_energy_eV": 0.52, "atoms_within_3.6_Å_of_the_guest_xyz": "Se 0.76 -0.29 -2.23; As 2.18 -0.21 1.15; Se -1.94 1.46 0.50; Se -0.71 -2.62 0.75; Se 1.31 1.96 1.74; As 1.68 2.00 -1.78"}, "hops": [{"top_eV": 0.65, "neighbours_at_the_top_Å": "As 2.42, As 2.42, Se 2.43, Se 2.54, As 3.03, Se 3.12", "next_site_eV": 0.16, "neighbours_there_Å": "As 2.35, As 2.42, Se 2.47, Se 2.51, Se 2.61", "guest_moves_Å": 2.0, "film's_largest_move_Å": 1.8, "lesser_sites_passed": 1}, {"top_eV": 1.78, "neighbours_at_the_top_Å": "Se 2.38, As 2.47, Se 2.48, Se 2.81, Se 2.93", "next_site_eV": 0.64, "neighbours_there_Å": "Se 2.40, As 2.41, Se 2.53, Se 2.56, As 2.73", "guest_moves_Å": 3.4, "film's_largest_move_Å": 0.9, "lesser_sites_passed": 4}, {"top_eV": 1.51, "neighbours_at_the_top_Å": "Se 2.38, As 2.39, As 2.44, Se 2.69, Se 2.75, Se 3.06", "next_site_eV": 0.89, "neighbours_there_Å": "As 2.45, Se 2.48, Se 2.50, As 2.50, As 2.53, Se 2.93", "guest_moves_Å": 3.0, "film's_largest_move_Å": 1.0, "lesser_sites_passed": 3}, {"top_eV": 1.13, "neighbours_at_the_top_Å": "Se 2.41, As 2.43, Se 2.48, As 2.52, As 2.95, Se 2.99", "next_site_eV": 0.63, "neighbours_there_Å": "Se 2.40, As 2.42, Se 2.45, As 2.53", "guest_moves_Å": 0.6, "film's_largest_move_Å": 1.3, "lesser_sites_passed": 1}, {"top_eV": 1.41, "neighbours_at_the_top_Å": "As 2.43, Se 2.43, As 2.46, Se 2.60, Se 2.67", "next_site_eV": 1.02, "neighbours_there_Å": "Se 2.40, As 2.44, As 2.45, Se 2.45", "guest_moves_Å": 2.4, "film's_largest_move_Å": 1.1}, {"top_eV": 1.73, "top_is": "the highest point of a pull or a band, as no saddle converged", "neighbours_at_the_top_Å": "Se 2.39, Se 2.40, As 2.40, As 2.67", "next_site_eV": 1.1, "neighbours_there_Å": "As 2.41, Se 2.42, Se 2.46, As 2.73, Se 3.14", "guest_moves_Å": 2.3, "film's_largest_move_Å": 1.5}], "film's_bonds_changed_at_the_end": {"broken": {"As–Se": 2}, "made": {"As–Se": 3}}, "lasting_change_in_the_film_eV": 0.33}}}, "doubts": ["Some of these results are doubtful; see the notes after them."], "notes_on_the_results": {"doubts": ["At the lowest site in cell 1, the guest binds to or undoes a flaw of the cell's own (As with 4 bonds), which may hold some of the charge, and may be rarer in a real film.", "At the lowest site in cell 2, the guest binds to or undoes a flaw of the cell's own (Se with 1 bonds), which may hold some of the charge, and may be rarer in a real film."]}, "run_times": ["further relaxations at one charge, in r²SCAN at the searches' cutoff, in our DFT code, 2 runs (106 atoms): 134 to 146 s each on one H100.", "a stretch of the search for hops, in r²SCAN at the searches' cutoff, in our DFT code, 3 runs (106 atoms): 482 to 1,457 s each on one H100.", "single points in r²SCAN, with the search for lower states, in our DFT code, 8 runs (105 to 106 atoms): 210 to 1,956 s each on 8 vCPUs (AMD EPYC 9755).", "single points in r²SCAN, then r²SCAN+rVV10, then PBEsol, with the search for lower states, in our DFT code, 6 runs (106 atoms): 674 to 1,237 s each on 8 vCPUs (AMD EPYC 9755).", "single points in HSE06, then DD-PBE0, with the search for lower states, in our DFT code, 6 runs (106 atoms): 52 to 62 s each on one H100.", "relaxations of the film with the guest taken out, in r²SCAN at the searches' cutoff, in our DFT code, 2 runs (105 atoms): 359 to 743 s each on 4 vCPUs (AMD EPYC 9755).", "searches for saddles and their ends with a learned potential, and not DFT, 2 runs (106 atoms): 708 to 733 s each on one shared H100.", "saddles from proposed paths, in r²SCAN at the searches' cutoff, in our DFT code (106 atoms): 269 s on one H100.", "bands that could complete a lower chain, in r²SCAN at the searches' cutoff, in our DFT code (106 atoms): 34 s on one H100."]}